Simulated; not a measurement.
{"fragment": "CH3", "formula": "CH3", "covered_by": "CH3*, 6 in the cell, or 5.2 a nm²", "face": "NiSi₂(111)", "about": "Part of a network of reactions for the thermal atomic layer deposition of NiSi2 on itself. The slab was cut from the crystal at rev-vdW-DF2's lattice (a = 5.437 Å), and is 10.9 Å thick, with its lowest 50% of atoms held and Si outermost. In rev-vdW-DF2 it had the lowest surface energy of 18 endings of 9 low-index faces that aren't polar, each in its smallest cell, at chemical potentials midway between those of the film's equilibria with its two neighbouring solids. In rev-vdW-DF2's tests of this slab with Cl, CO and an adatom, a finer k-mesh than the energies' moved an energy of adsorption by up to 0.02 eV (2.5%), a wider cell (where the site was the same) by 0.009 eV (1.1%), and more held layers by 0.01 eV (1.2%), where the percentages are of those energies' mean size.", "method": "Plane-wave PAW DFT in our DFT code. rev-vdW-DF2 made the structures and vibrations, from starts that learned potentials proposed, and r²SCAN+rVV10, optB88-vdW and RPBE are single points on those structures. optB88-vdW is close kin to rev-vdW-DF2, so their agreement shows little. RPBE has no dispersion, so it binds large fragments too weakly, to the slab and to each other. A star marks what is adsorbed. Energies are electronic, with no zero-point energy unless they say so. PET-MAD ran with D3 dispersion. The slab is Ni36Si72, with its lowest 54 atoms held, in a cell of 1.15 nm² by 27.5 Å, with a dipole correction. Its k-mesh is 2×2 shifted for structures and 3×3 shifted for energies, which are extrapolated from a Gaussian smearing of 0.2 eV. Each energy had a search for lower electronic states. rev-vdW-DF2's also tested for a magnet, and the other methods have spin only where it found one. In a bond or a structure the slab's atoms are marked (s) and the layer's (l), and z is from the slab's highest atom under the layer alone. Atoms count as bonded within 1.22 times the sum of their covalent radii plus 0.1 Å, and hollows of different stacking aren't told apart. Wavenumbers are with the slab held still, so by the reduced mass the stretch of a bond to one of its atoms is too low, by up to about half where that atom is much the lighter. The layer is held still too, so the stretch of a heavy atom's bond to one of its light atoms can be several times too low. The layer's copies are spectators, and whatever the equation names is added to them. Every structure has that same count, which stay whole on the slab but are arranged anew, and its energy is taken against the layer alone, as its own search arranged it, which needn't be the lowest way. What is added can squeeze the spectators into the rest of a small cell, which can cost more than on a wide face at this coverage. Only a metal atom that is added, bare or in a complex, may bond to spectators, and not if one of its ligands is their like. Any other bond to one counts as another species, and so as another step. Whether such a layer would form, or last at a process's temperature, isn't tested here.", "the_layer_alone_in_rev-vdW-DF2": {"copies_by_their_bonds": {"C to 1 Si": 6}}, "known_errors": ["Against 9 binding energies of H, O and small molecules on Ru, Rh and Ir, derived from measurements, the mean absolute error was 0.33 eV (29% of the mean size) in rev-vdW-DF2, 0.49 (43%) in r²SCAN+rVV10, 0.33 (29%) in optB88-vdW and 0.29 (25%) in RPBE. In rev-vdW-DF2, all of them were too strong. RPBE's error is mostly that of NH₃ and two alkanes, which it binds too weakly or not at all. In rev-vdW-DF2, 7 differences between them of over 0.2 eV (0.61 on average) were 25% off, and 100% had the right sign. So rev-vdW-DF2 missed our pass mark (0.2 eV and 25%, with differences under 50% off and 85% right in sign). Trends between faces are barely tested. No measured case had a halogen, a precursor or a large ligand, or was on Mo or a compound.", "That check is of clean faces. Among spectators only two values were checked, water's binding among O on Ru and CO's barrier to burning among O on Rh (with 0.44 of a layer, against the measured 0.5), and the mean absolute error was 0.18 eV (20% of the mean size) in rev-vdW-DF2, 0.33 (37%) in r²SCAN+rVV10, 0.18 (21%) in optB88-vdW and 0.27 (30%) in RPBE. These are too few for a pass.", "A lower arrangement may exist. A fragment that is no step's reactant has seldom had such a start.", "Of 161 random states and tops on covered faces, a search twice as long from another seed found one lower by over 0.1 eV for 29 (18%), by 1.12 eV at most, and only a higher one for 25. It found one for 1 of the 2 that had none.", "In 14 random cases with no spin in the narrower cells, VASP's r²SCAN+rVV10 gave the saddles' heights over their two ends within 0.008 eV of this program's on average (1.0% of their mean size), and 0.04 eV at worst."], "search": "The learned potential PET-MAD relaxed 65 starts, and then 32 changes to the lowest. Some were set aside, as a spectator rose out of contact with the slab (6 starts). Another learned potential relaxed the lowest again. DFT relaxed 3 of the proposed structures.", "reaction": "CH3(g) → CH3*", "its_energy_eV": {"covered": {"rev-vdW-DF2": -2.43, "r²SCAN+rVV10": -2.4, "optB88-vdW": -2.42, "RPBE": -1.82, "range": "0.61 eV, 27% of their mean size (0.03 eV without RPBE)", "signs": "agree"}, "clean": {"rev-vdW-DF2": -2.7, "r²SCAN+rVV10": -2.71, "optB88-vdW": -2.69, "RPBE": -2.29}}, "rise_from_the_clean_face_eV": {"rev-vdW-DF2": 0.28, "r²SCAN+rVV10": 0.31, "optB88-vdW": 0.26, "RPBE": 0.47, "range": "0.21 eV, 64% of their mean size (0.05 eV without RPBE)", "signs": "agree"}, "in_rev-vdW-DF2": {"bonded": "C to 1 Si", "bonded_on_the_clean_face": "C to 1 Si", "bonds_to_the_slab_Å": {"C1–Si(s)": [1.9]}, "own_bonds_Å": {"C1–H2": 1.1, "C1–H3": 1.1, "C1–H4": 1.1}, "bader_charge_e": -0.63, "bader_charges_e": {"C1": -0.67, "H2": 0.02, "H3": 0.01, "H4": 0.01}, "work_function_eV": {"the_layer_alone": 4.17, "with_it": 4.06}, "to_the_nearest_spectators_Å": ["H3–H(l) 2.10", "H2–H(l) 2.23", "H3–H(l) 2.33"], "structure_Å": "C1 0.00 0.00 1.89; H2 0.91 -0.53 2.21; H3 0.04 1.02 2.31; H4 -0.88 -0.52 2.29; Si(s) -0.06 0.03 -0.01; H(l) -1.46 2.49 2.27; H(l) 2.20 -2.34 2.29; H(l) 0.83 3.21 2.28"}, "run_times": ["a search for a fragment's layers with the learned potential PET-MAD (180 atoms): 7,710 s on 16 vCPUs (AMD EPYC).", "anneals by molecular dynamics, and relaxations with a learned potential, and not DFT (132 atoms): 97 s on one shared H100.", "relaxations with a learned potential, and not DFT, 2 runs (132 to 136 atoms): 1 s each on one shared H100.", "rev-vdW-DF2 relaxation of a slab in our DFT code, 6 runs (132 to 136 atoms): 78 to 133 s each on 16 vCPUs (AMD EPYC).", "rev-vdW-DF2 single point on a slab in our DFT code, with a search for lower electronic states, 3 runs (132 to 136 atoms): 97 to 692 s each on 16 vCPUs (AMD EPYC, Intel Xeon).", "a search for a fragment's poses with the learned potential PET-MAD (112 atoms): 202 s on 16 vCPUs (AMD EPYC).", "a search for a fragment's poses among spectators with the learned potential PET-MAD (136 atoms): 474 s on 16 vCPUs (Intel Xeon).", "r²SCAN+rVV10 single point on a slab in our DFT code, with a search for lower electronic states, 2 runs (132 to 136 atoms): 179 to 200 s each on 16 vCPUs (AMD EPYC).", "optB88-vdW single point on a slab in our DFT code, with a search for lower electronic states, 2 runs (132 to 136 atoms): 85 to 125 s each on 16 vCPUs (AMD EPYC).", "RPBE single point on a slab in our DFT code, with a search for lower electronic states, 2 runs (132 to 136 atoms): 65 to 158 s each on 16 vCPUs (AMD EPYC, Intel Xeon).", "rev-vdW-DF2 force constants of an adsorbate by finite differences in our DFT code (136 atoms): 359 s on 16 vCPUs (AMD EPYC)."]}